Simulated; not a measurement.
{"material": "amorphous C₆₂B₃₈ at 3.042 g/cm³", "family": "covalent amorphous films", "design": {"base": "B", "second": "C", "second_percent": 62, "third": null, "third_percent": 0, "fourth": null, "fourth_percent": 0, "packing": 100}, "nominal_atomic_percent": {"B": 38.0, "C": 62.0}, "method": "Learned potentials (NEPs) cooled 6 melts of about 100 atoms (starting temperature 4500 to 4900 K) at 10 to 160 K/ps, at the design's density. Of several coolings of each, the amorphous one of lowest energy was annealed by the learned potential PET-MAD. The amorphous ones were 6 from NEP89. r²SCAN+rVV10 then relaxed each glass's atoms at 0 K. Springs hindered gas molecules from forming while it was hot, and where there is Si they also hinder any O from bonding to C or H. The density is an input. So fast a quench leaves far more dangling bonds than a real film has, and the composition may really crystallise or unmix. VASP then calculated the cells in r²SCAN+rVV10 at one k-point, without spin. A cell counts as relaxed if no force is over 0.15 eV/Å. A learned potential proposes how the ions follow a strain or a field, and directions in which it slides are pinned. That can leave one cell's modulus a fifth too high. The moduli are Voigt's averages, an upper bound. Neighbours are counted within 0.4 Å of the sum of their covalent radii but not across four-membered rings, and their means are over the atoms other than hydrogen. The mean bond length averages each kind of bond's median, and leaves out bonds to hydrogen. The formation energy is from the elements' crystals and molecules, whose runs had their own cutoff and k-meshes, with no correction. The electrons' responses are plain r²SCAN's. The spectrum is of independent electrons on a finer mesh, with the empty bands raised by HSE06's shift. The index is at 633 nm, from ε∞ in a finite field, with that spectrum's dispersion. A defect's absorption can pull a cell's index below √ε∞.", "check_against_measurements": {"summary": "Against measurements on deposited films, at their measured densities, this method's mean error, and its root-mean-square error in a change, were: Young's modulus 15% high and 31% (9 cases, and 4 with no value); index 31% high and 76% (10 cases, and 7 with no value); dielectric constant κ 4% low and 23% (13 cases, and 1 with no value). Over amorphous materials of all sorts, they were 1% high and 2% for 50 bond lengths, and 1% high and 13% for 53 coordination numbers. The index did no better than predicting no change. No formation energy or thermal conductivity was compared.", "properties": {"Young's modulus": {"bar": "missed, with an error in a change of 31%, against a bar of 22% and 143% for predicting no change", "least_change_taken_as_resolved": "37%"}, "dielectric constant κ": {"bar": "missed, with an error in a change of 23%, against a bar of 15% and 40% for predicting no change", "least_change_taken_as_resolved": "27%"}, "mean bond length": {"bar": "missed, with an error in a change of 2.7% among films, against a bar of 2% and 22% for predicting no change", "least_change_taken_as_resolved": "4%"}, "mean coordination number": {"bar": "missed, with an error in a change of 13% (15% among films), against a bar of 10% and 69% for predicting no change", "least_change_taken_as_resolved": "17%"}}, "failed": {"refractive index": "an error in a change of 76%, against a bar of 3.5% and 18% for predicting no change"}}, "density_g_per_cm3": {"mean": 3.042, "standard_error": 0.0, "cells": 6}, "youngs_modulus_gpa": {"mean": 570.392, "standard_error": 10.011, "cells": 4}, "mean_coordination": {"mean": 4.307, "standard_error": 0.029, "cells": 6}, "mean_bond_length_angstrom": {"mean": 1.595, "standard_error": 0.004, "cells": 6}, "formation_energy_ev_per_atom": {"mean": 0.51, "standard_error": 0.006, "cells": 6}, "pressure_gpa": {"mean": 24.865, "standard_error": 0.757, "cells": 6}, "reuss_lower_bound_on_youngs_modulus_gpa": 553.256, "neighbours": {"B": {"B": {"number": 1.746, "median_distance_angstrom": 1.799}, "C": {"number": 2.925, "median_distance_angstrom": 1.584}}, "C": {"B": {"number": 1.793, "median_distance_angstrom": 1.584}, "C": {"number": 2.29, "median_distance_angstrom": 1.515}}}, "notes_on_the_results": {"remarks": ["Cell 1 gave no elastic constants. The learned potential, which proposes the ions' moves, kept sliding into other minima.", "Cell 1 gave no response to a field. Its ε∞ was very uneven or far too large, as a level in the gap can make it, and is left out.", "Cell 2 gave no response to a field. Its gap in r²SCAN is under 0.25 eV, which is too narrow for a finite field.", "Cell 3 gave no elastic constants. The learned potential, which proposes the ions' moves, kept sliding into other minima.", "Cell 3 gave no response to a field. Its ε∞ was very uneven or far too large, as a level in the gap can make it, and is left out.", "Cell 4 gave no ions' response. The learned potential, which proposes the ions' moves, kept sliding into other minima.", "HSE06's highest filled and lowest empty levels at Γ, which may be a defect's, lie 0.82, 0.38, 0.50, 1.16 eV apart in the cells. It puts the six levels on each side of the gap 0.63 eV further apart, on average, than r²SCAN does."]}, "run_times": ["melt and quenches on learned NEPs in LAMMPS, and an anneal on PET-MAD-S 1.6, 6 runs (100 atoms): 3,734 to 6,099 s each on 4 vCPUs (AMD EPYC, Intel Xeon).", "r²SCAN+rVV10 relaxation in VASP, 6 runs (100 atoms): 345 to 987 s each on 16 vCPUs (AMD EPYC, Intel Xeon).", "r²SCAN response to a field in VASP, 3 runs (100 atoms): 723 to 939 s each on 16 vCPUs (AMD EPYC, Intel Xeon).", "r²SCAN+rVV10 force constants in VASP (100 atoms): 527 s on 16 vCPUs (AMD EPYC).", "r²SCAN+rVV10 elastic constants in VASP, with no result, 2 runs: 282 to 390 s each on 16 vCPUs (AMD EPYC, Intel Xeon).", "HSE06 levels in VASP, 4 runs (100 atoms): 35 to 70 s each on 16 vCPUs (AMD EPYC, Intel Xeon).", "r²SCAN optical spectrum in VASP, 4 runs (100 atoms): 199 to 235 s each on 16 vCPUs (AMD EPYC).", "r²SCAN response to a field in VASP, with no result: 45 s on 16 vCPUs (AMD EPYC).", "r²SCAN+rVV10 elastic constants in VASP, 4 runs (100 atoms): 524 to 1,132 s each on 16 vCPUs (AMD EPYC, Intel Xeon).", "r²SCAN+rVV10 force constants in VASP, with no result, 2 runs: 260 to 300 s each on 16 vCPUs (AMD EPYC)."]}